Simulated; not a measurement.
{"formula": "Cs3TlCo2Br8", "space_group": "P-3m1", "property": "altermagnetism and spin splitting", "method": {"name": "r²SCAN+U+rVV10 (U = 2.3 eV on Co)", "program": "dft", "known_error": "Its classing of a given order agreed with a second analysis for all 137 antiferromagnets in our tests, so it is as sure as the calculated order and structure."}, "notes": ["The values leave out spin–orbit coupling.", "The remaining notes are on the crystal's structure and ground state.", "In our tests on five chlorides and bromides, the gap in r²SCAN with a U was up to 1.5 eV too narrow.", "r²SCAN+U+rVV10 can choose the wrong magnetic order, or give one to a crystal that really has none."], "structure": {"cell": {"a": 7.79, "c": 10.13}, "sites": [["Cs", "1a", 0, 0, 0], ["Cs", "2d", "1/3", "2/3", 0.381], ["Tl", "1b", 0, 0, 0.5], ["Co", "2d", "1/3", "2/3", 0.8078], ["Br", "2d", "1/3", "2/3", 0.0408], ["Br", "6i", 0.1708, 0.8292, 0.7074]], "relaxed_in": "r²SCAN+U+rVV10 (U = 2.3 eV on Co)", "starting_structure": "a calculated one from the Alexandria database"}, "values": {"is_altermagnet": false, "largest_spin_moment_within_a_sphere_μB": 2.57}, "ground_state": {"method": "r²SCAN+U+rVV10", "program": "dft", "energy_above_hull_meV_per_atom": 53, "magnetic_order": "antiferromagnetic"}, "notes_on_the_results": {"notes": ["In the calculated order, spins are opposed in all of the Co–Co pairs at 5.95 Å and in all at 7.69 Å. The real crystal's pattern can be another.", "It isn't an altermagnet, since an inversion takes one spin's atoms to the other's, which makes the two spins' bands the same at every k-point. None of the orders that were searched is one."]}}